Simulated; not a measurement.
{"formula": "Y3Cu8In", "space_group": "R3m", "property": "relaxed structure and formation energy", "method": {"name": "r²SCAN", "program": "dft", "known_error": "On alloys and other crystals with few anions or none in our tests, it missed measured formation enthalpies by 0.05 eV per atom and volumes by 1.5% on average. Its competing phases and elements may have used any of our builds. Put on one zero, their energies agreed within 0.13 meV per atom in nine of ten, but about one magnetic run in fifty ended in another state."}, "notes": ["A learned potential took the relaxation's first steps, and DFT finished it. No distortion of lower symmetry was looked for, except any that an order of spins or orbitals brings, so the crystal may be unstable against one.", "The hull is built from a list of measured and predicted phases of these elements, in the same method. Most of those were relaxed by a learned potential and then loosely by DFT, which in a few left the potential's cell as it was.", "In our tests the cohesive energies of 22 transition metals missed by 0.4 eV per atom on average, and a compound carries its elements' errors in proportion.", "The states at the Fermi level are averaged over about 0.1 eV.", "A label such as Y1 counts that element's sites, in the structure's order.", "The formation energy is relative to hcp Y (ferromagnetic in r²SCAN, unlike the real metal; the moments lower that metal by about 40 meV per Y atom), fcc Cu and tetragonal In.", "Our list of phases has no other structure of this formula, so none was compared."], "values": {"formation_energy_eV_per_atom": -0.203, "energy_above_hull_meV_per_atom": 85, "cohesive_energy_eV_per_atom": 4.03, "band_gap_eV": 0.0, "states_at_fermi_level_per_eV_per_atom": 0.48, "unenhanced_sommerfeld_coefficient_mJ_per_K2_per_mol_of_atoms": 1.12, "density_g_per_cm3": 7.6, "volume_Å3_per_atom": 16.2, "magnetic_order": "none", "dimensions_of_bonding": 3, "is_polar": true, "nearest_neighbours_Å": {"Cu–Cu": 2.53, "Cu–In": 2.96, "Y–Cu": 2.96}, "neighbours": {"Y1": "12 Cu (3 at 2.97, 3 at 3.00 and 6 at 3.07 Å), 3 In at 3.10 Å and 1 Y at 3.19 Å", "Y2": "12 Cu (6 at 2.98, 3 at 3.04 and 3 at 3.09 Å) and 4 Y (1 at 3.19 and 3 at 3.23 Å)", "Y3": "12 Cu (6 at 2.96, 3 at 3.04 and 3 at 3.15 Å), 1 In at 3.14 Å and 3 Y at 3.23 Å", "Cu1": "6 Cu (3 at 2.56 and 3 at 2.60 Å), 3 In at 3.00 Å and 3 Y at 3.00 Å [icosahedron]", "Cu2": "6 Cu (3 at 2.58 and 3 at 2.60 Å) and 6 Y at 3.04 Å [icosahedron]", "Cu3": "6 Cu (4 at 2.57 and 2 at 2.60 Å), 1 In at 2.96 Å and 5 Y (2 at 2.98, 2 at 3.07 and 1 at 3.15 Å) [icosahedron]", "Cu4": "6 Cu at 2.53 to 2.62 Å, 4 Y (2 at 2.96, 1 at 2.97 and 1 at 3.09 Å) and 2 In at 3.07 Å [icosahedron]", "In": "12 Cu (3 at 2.96, 3 at 3.00 and 6 at 3.07 Å) and 4 Y (3 at 3.10 and 1 at 3.14 Å)"}, "lowest_mixture_of_other_formulas": [{"formula": "YCu5", "space_group": "P6/mmm", "share_of_atoms": 0.625, "formation_energy_eV_per_atom": -0.194, "structure_is_from": "the Materials Project"}, {"formula": "Y2Cu2In", "space_group": "P4/mbm", "share_of_atoms": 0.312, "formation_energy_eV_per_atom": -0.433, "structure_is_from": "the Materials Project"}, {"formula": "YCuIn", "space_group": "P-62m", "share_of_atoms": 0.062, "formation_energy_eV_per_atom": -0.5, "structure_is_from": "the Materials Project"}], "energy_above_that_mixture_meV_per_atom": 85}, "structure": {"cell": {"a": 5.145, "c": 25.438}, "sites": [["Y", "3a", 0, 0, 0], ["Y", "3a", 0, 0, 0.1256], ["Y", "3a", 0, 0, 0.5088], ["Cu", "3a", 0, 0, 0.3156], ["Cu", "3a", 0, 0, 0.817], ["Cu", "9b", 0.1668, 0.8332, 0.3995], ["Cu", "9b", 0.1695, 0.8305, 0.8995], ["In", "3a", 0, 0, 0.6321]], "relaxed_in": "r²SCAN", "before_relaxation": {"source": "a calculated one from the Alexandria database", "space_group": "R3m", "cell": {"a": 5.204, "c": 25.612}, "sites": [["Y", "3a", 0, 0, 0], ["Y", "3a", 0, 0, 0.125], ["Y", "3a", 0, 0, 0.5076], ["Cu", "3a", 0, 0, 0.3149], ["Cu", "3a", 0, 0, 0.8158], ["Cu", "9b", 0.1666, 0.8334, 0.399], ["Cu", "9b", 0.1692, 0.8308, 0.8985], ["In", "3a", 0, 0, 0.6317]]}}, "notes_on_the_results": {"notes": ["No lower state came from starting with parallel or opposed spins."]}, "run_times": {"relaxation_and_ground_state": ["The learned potential PET-MAD, first guess at the structure, which DFT may not use (12 atoms): 11 s on 4 vCPUs (AMD EPYC).", "r²SCAN single point, 8 runs (12 atoms): from 23 s (196 k-points, light settings) to 89 s (196 k-points, spin-polarised, light settings) on 4 vCPUs (Intel Xeon), summing to 6.2 min.", "r²SCAN single point, 4 runs (24 atoms, spin-polarised, light settings): from 16 s (98 k-points) to 54 s (100 k-points) on 16 vCPUs, summing to 2.5 min.", "r²SCAN relaxation (12 atoms, 242 k-points, 5 steps): 10 s on 16 vCPUs (AMD EPYC).", "r²SCAN single point with band energies (12 atoms, 256 k-points, bands at 150 k-points): 12 s on 16 vCPUs (AMD EPYC).", "Together these used 72 vCPU-minutes."]}}